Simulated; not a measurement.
{"property": "adsorption energy", "adsorbate": "Si(OEt)4", "adsorbate_name": "tetraethoxysilane", "adsorbate_formula": "C8H20O4Si", "surface": "bare wurtzite ZnO(10-10)", "series": ["Adsorption of the compounds SiX4 on bare wurtzite ZnO(10-10), changing the ligands", "Adsorption of Si(OEt)4 on bare oxides, changing the oxide", "Adsorption of Si(OEt)4 on wurtzite ZnO(10-10), changing how the surface is ended"], "definition": "The energy of the slab with one adsorbate, less those of the relaxed clean slab and the free adsorbate, so that a negative one means binding. It has no zero-point, thermal or spin–orbit term.", "method": "Plane-wave PAW DFT, with a dipole correction and Gaussian smearing of 0.01 eV, extrapolated to none. r²SCAN+rVV10 relaxed the slabs at a cutoff of 570 eV with the Γ point. rev-vdW-DF2, RPBE-D3, HSE06-D3 and ωB97M-V are self-consistent single points on those structures, at 510 eV (570 for ωB97M-V). D3 is the dftd3 library's, with zero damping for RPBE and Becke–Johnson damping for HSE06. The free adsorbate is in a box, at Γ, relaxed from a conformer that the learned potential OrbMol chose. The DFT code's cutoffs are the middle of a smooth edge, and its single points have its search for lower electronic states. The slab's runs have no spin, and that with the adsorbate was tested for a magnetic state.", "slab": "The slab was cut from the bulk crystal, with 4 bilayers, of which the lowest 2 are held. Its back is bare and relaxed. Its pattern was then repeated in a wider cell. Its cell has 88 Zn and 88 O, and one adsorbate on one side, which is 0.54 per nm².", "search": "The learned potential PET-MAD with D3 and another learned potential proposed poses from 240 starts and 48 further moves. DFT took a few steps in 10 trials, and went on to relax 3. The search was for the whole molecule, and didn't look for its reactions, whose products may lie much lower. Starts were put in contact, so a barrier may lie between the gas and a structure here.", "known_errors": "Against 25 measured energies of small molecules on bare MgO, TiO₂ and ZnO, r²SCAN+rVV10 passed our check. It missed them by 0.12 eV on average (20% of their mean), always binding too strongly, and changes between like cases by 0.08 eV (23%). The other methods' errors in the energies were 9% in rev-vdW-DF2, 17% in RPBE-D3, 24% in HSE06-D3 and 19% in ωB97M-V. None of those adsorbates had Si, so this case counts as unchecked. In 76 adsorptions of molecules on silicon and, less often, its oxide and nitride, mostly weak ones, the mean differences from our values corrected to CCSD(T) were 8% (0.05 eV) for r²SCAN+rVV10, 10% for rev-vdW-DF2, 12% for ωB97M-V, 15% for RPBE-D3 and 17% for HSE06-D3. In 70 random cases, two searches that were at least as thorough as this one differed by over 0.05 eV in five (by up to 1.2 eV, or about 50%), and in a sixth only one of them found a minimum with the molecule whole. So a lower structure is missed in a few per cent or more. In 25 cases, 1.3 to 2 times the area moved the energy by 0.02 eV on average (1%), and 0.19 at most. In 27 cases on nine crystalline faces, a slab half as thick again moved it by 0.01 eV on average (1%) and 0.08 at most, but on rutile TiO₂(110) the thickness moved it by up to 0.3 eV (12%).", "adsorption_energy_eV": {"r²SCAN+rVV10": -2.91, "rev-vdW-DF2": -2.35, "RPBE-D3": -2.62, "HSE06-D3": -2.9, "ωB97M-V": -2.99}, "agreement": "The 5 functionals agree on the sign. They span 0.64 eV, or 22% of r²SCAN+rVV10's value.", "log10_of_the_desorption_rate_per_s": {"about": "Only an estimate, which takes the binding energy for the barrier. Its prefactor of 1e16 per second is assumed, and could be off by two or three powers of ten. Each 0.1 eV of error in the energy is about another, and r²SCAN+rVV10 mostly binds too strongly, so the true rate is probably higher, and may lie outside the range. A reaction may come first.", "150 °C": {"r²SCAN+rVV10": -19, "range_over_the_functionals": [-20, -12]}, "300 °C": {"r²SCAN+rVV10": -10, "range_over_the_functionals": [-10, -5]}}, "in_r²SCAN+rVV10": {"geometry": {"about": "A bond here is a distance within 0.4 Å of the sum of two covalent radii, or 0.3 Å with H.", "binding": "Its Si is bonded to 1 O of the surface; 2 of its O are each bonded to 1 Zn of the surface.", "bonds_to_the_surface": {"adsorbate Si (which had bonds to 4 O) to surface O (which had bonds to 3 Zn)": {"ang": [1.7], "bond_index_ICOBI": [0.68]}, "adsorbate O (which had bonds to 1 C and 1 Si) to surface Zn (which had bonds to 3 O)": {"ang": [1.93, 1.99], "bond_index_ICOBI": [0.24, 0.21]}}, "height_of_its_lowest_O_over_the_outermost_O_ang": 1.58, "its_most_changed_bonds_free_and_adsorbed_ang": {"Si–O": [[1.625, 1.844], [1.625, 1.808], [1.625, 1.653], [1.625, 1.648]], "C–O": [[1.427, 1.442], [1.427, 1.413], [1.427, 1.414], [1.427, 1.425]], "C–H": [[1.094, 1.105], [1.093, 1.103], [1.091, 1.099], [1.091, 1.096]]}, "largest_move_in_the_slab_but_for_H_ang": {"Zn": 0.38}, "shortest_distance_to_its_periodic_images_ang": 6.38}, "parts_of_the_energy_eV": {"straining_the_slab": 0.92, "straining_the_adsorbate": 3.89, "between_its_periodic_images_without_the_slab": 0.0, "joining_the_two_in_those_shapes": -7.72}, "rVV10's_term_within_the_whole_eV": -0.89, "bader_charges_e": {"net_on_the_adsorbate's_atoms": 0.16, "at_its_closest_bonds_before_and_after": {"adsorbate Si (which had bonds to 4 O)": [3.32, 3.33], "surface O (which had bonds to 3 Zn)": [-1.24, -1.48], "adsorbate O (which had bonds to 1 C and 1 Si)": [-1.42, -1.33], "surface Zn (which had bonds to 3 O)": [1.24, 1.32]}}, "dipole_of_the_free_adsorbate_debye": 0.01, "shift_of_the_vacuum_level_on_adsorption_eV": -0.51, "other_relaxed_structures": [{"binding": "Its Si is bonded to 1 O of the surface; 2 of its O are each bonded to 1 Zn of the surface.", "closest_bonds": ["adsorbate Si (which had bonds to 4 O) to surface O (which had bonds to 3 Zn), 1.70 Å", "adsorbate O (which had bonds to 1 C and 1 Si) to surface Zn (which had bonds to 3 O), 1.93 Å"], "energy_from_the_same_zero_eV": -2.83}, {"binding": "2 of its O are each bonded to 1 Zn of the surface.", "closest_bonds": ["adsorbate O (which had bonds to 1 C and 1 Si) to surface Zn (which had bonds to 3 O), 2.11 Å", "adsorbate O (which had bonds to 1 C and 1 Si) to surface Zn (which had bonds to 3 O), 2.11 Å"], "energy_from_the_same_zero_eV": -2.21}], "structure": {"about": "In Å, from the slab's nearest atom, with z along the outward normal.", "cell_ang": [[14.2, 0.0, 0.0], [-4.99, 12.984, 0.0], [0.0, 0.0, 33.0]], "adsorbate": ["Si -0.20 -0.05 1.69", "C -3.39 2.00 2.95", "C -2.73 0.69 2.56", "O -1.33 0.88 2.46", "H -3.22 2.75 2.17", "H -2.98 2.36 3.89", "H -4.46 1.86 3.07", "H -3.14 0.35 1.59", "H -2.96 -0.09 3.29", "C -0.86 -3.64 2.54", "C -1.56 -2.30 2.68", "O -1.31 -1.47 1.52", "H -0.93 -4.21 3.47", "H -1.35 -4.25 1.77", "H 0.19 -3.48 2.30", "H -2.64 -2.43 2.77", "H -1.20 -1.78 3.57", "C 0.27 3.67 2.34", "C 1.01 2.41 2.71", "O 0.91 1.42 1.69", "H 0.76 4.19 1.50", "H -0.77 3.42 2.12", "H 0.27 4.39 3.16", "H 2.08 2.62 2.88", "H 0.60 1.99 3.63", "C 2.86 -2.03 3.27", "C 2.21 -0.73 2.85", "O 0.85 -0.97 2.55", "H 2.81 -2.74 2.45", "H 3.91 -1.86 3.53", "H 2.35 -2.45 4.14", "H 2.30 0.02 3.65", "H 2.74 -0.31 1.98"], "nearest_atoms_of_the_slab": ["O 0.00 0.00 0.00", "Zn 1.51 1.46 -0.15", "Zn -2.27 -2.15 -0.08", "Zn -0.78 3.66 -0.33", "Zn -4.58 0.09 -0.38", "O -1.55 -5.87 -0.08", "Zn -0.23 -4.61 -0.40", "O 1.67 5.95 -0.07", "O -2.12 2.41 -0.11", "O 2.26 -2.30 -0.06", "Zn 3.60 -1.06 -0.39", "O -2.90 -0.53 -1.04", "O 0.87 3.02 -1.07", "Zn 2.31 4.37 -0.93", "O -0.72 -2.90 -1.07", "O -3.66 -3.43 -0.05", "Zn -1.53 0.85 -1.00", "Zn -3.68 3.17 -0.90", "O 3.03 0.66 -1.00", "O -4.34 4.75 -0.05", "Zn 0.73 -1.62 -0.94", "Zn -3.07 -5.04 -0.88", "O -1.32 5.38 -1.00", "O 3.83 3.58 -0.07", "Zn 2.92 -3.91 -0.88", "Zn 0.11 6.73 -0.87", "O 4.47 -4.65 -0.05", "O -5.92 -1.13 -0.05"]}}, "orbital_levels_from_the_vacuum_eV": {"about": "A thin slab's edges differ from a thick crystal's, and may be those of either face. An empty level within 1.2 eV of the vacuum is left out.", "r²SCAN+rVV10": {"clean_slab_over_the_whole_zone": {"highest_filled": -5.9, "lowest_empty": -4.64}, "free_adsorbate": {"highest_filled": -6.66}, "with_the_adsorbate_on_the_mesh": {"highest_filled": -5.41, "lowest_empty": -4.11, "shares_of_those_on_the_adsorbate": [0.0, 0.02]}}, "HSE06": {"clean_slab_over_the_whole_zone": {"highest_filled": -6.7, "lowest_empty": -4.16}, "free_adsorbate": {"highest_filled": -7.52}, "with_the_adsorbate_on_the_mesh": {"highest_filled": -6.27, "lowest_empty": -3.68, "shares_of_those_on_the_adsorbate": [0.0, 0.01]}}}, "runs_below": "They are those on the slab with its adsorbate, and any that ran out of memory. The references' had like inputs, and are left out with their warnings. The first steps were stopped after six on purpose, which the DFT code can call a failure.", "run_times": ["run in the DFT code that needed more memory: 47 s on 8 vCPUs (AMD EPYC).", "relaxations with a learned potential, and not DFT (209 atoms): 54 s on one shared H100.", "search for poses with the learned potential PET-MAD-S 1.6.0 and D3 (209 atoms): 3,735 s on 16 vCPUs (AMD EPYC).", "r²SCAN+rVV10 first steps from several poses in the DFT code, 3 runs (209 atoms): 497 to 987 s each on 8 vCPUs (AMD EPYC).", "r²SCAN+rVV10 relaxation, 3 runs (209 atoms): 364 to 797 s each on 8 vCPUs (AMD EPYC, Intel Xeon).", "r²SCAN+rVV10 single point, 3 runs (209 atoms): 157 to 240 s each on 16 vCPUs (AMD EPYC).", "rev-vdW-DF2 and RPBE single points (209 atoms): 202 s on 8 vCPUs (Intel Xeon).", "HSE06 single point (209 atoms): 453 s on 16 vCPUs (AMD EPYC).", "ωB97M-V single point (209 atoms): 1,591 s on 16 vCPUs (AMD EPYC)."]}